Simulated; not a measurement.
{"formula": "GaAlN2", "space_group": "I-42d", "property": "Raman spectrum", "method": {"name": "harmonic modes at Γ, from force constants, Born charges and Raman tensors by perturbation theory in r²SCAN, with Placzek's formula for a powder's areas at 532 nm and 300 K, off resonance", "program": "The DFT code, with our own scripts for the modes, their symmetries and their areas", "known_error": "In our tests on 40 insulators, half of 110 measured Raman lines were met within 1.4%, and nine in ten within 7%; the line of largest area was the one that is measured strongest in 8 of 10 crystals (whose spectra we took from memory), and no efficiency was set against a measured one."}, "notes": ["Strongest means of largest area. Widths aren't calculated, and a narrow line may stand taller.", "Only a few kinds of bond are examined in naming a mode's motion, so it may also stretch others.", "The remaining notes are on the crystal's structure and ground state.", "The gap in r²SCAN is typically 20 to 30% too narrow, by our tests."], "caution": "Some of these results are doubtful; see the notes after them.", "structure": {"cell": {"a": 4.432, "c": 8.871}, "sites": [["Ga", "4a", 0, 0, 0], ["Al", "4b", 0, 0, 0.5], ["N", "8d", 0.2626, 0.25, 0.125]], "relaxed_in": "r²SCAN", "starting_structure": "a calculated one from the Alexandria database"}, "values": {"lines_allowed_by_symmetry": 13, "strongest_line_cm-1": 653, "strongest_line_percent_of_area": 37, "strongest_line_efficiency_1e-9_per_cm_per_sr": 42, "total_efficiency_1e-9_per_cm_per_sr": 110, "lines": [{"frequency_cm-1": 222, "symmetry": "E", "area_percent_of_strongest": 1, "kinetic_energy_and_motion": "Ga 89%"}, {"frequency_cm-1": 251, "symmetry": "B1", "area_percent_of_strongest": "<1", "kinetic_energy_and_motion": "Ga 87%"}, {"frequency_cm-1": 283, "symmetry": "B2", "area_percent_of_strongest": 1, "kinetic_energy_and_motion": "Al 47%, Ga 38%"}, {"frequency_cm-1": 348, "symmetry": "E", "area_percent_of_strongest": "<1", "kinetic_energy_and_motion": "Al 50%, Ga 32%, N 17%"}, {"frequency_cm-1": 430, "symmetry": "E", "area_percent_of_strongest": 8, "kinetic_energy_and_motion": "Al 71%, Ga 15%"}, {"frequency_cm-1": 510, "symmetry": "B1", "area_percent_of_strongest": "<1", "kinetic_energy_and_motion": "Al 79%"}, {"frequency_cm-1": 589, "symmetry": "E", "area_percent_of_strongest": 92, "kinetic_energy_and_motion": "N 87%; stretches Ga–N"}, {"frequency_cm-1": 602, "symmetry": "B2", "area_percent_of_strongest": 32, "kinetic_energy_and_motion": "N 79%, Al 16%; stretches Ga–N"}, {"frequency_cm-1": 634, "symmetry": "E", "area_percent_of_strongest": 24, "kinetic_energy_and_motion": "N 75%, Al 23%; stretches Al–N and Ga–N"}, {"frequency_cm-1": 653, "symmetry": "A1", "area_percent_of_strongest": 100, "kinetic_energy_and_motion": "N 100%; stretches Ga–N and Al–N"}, {"frequency_cm-1": 688, "symmetry": "E", "area_percent_of_strongest": 6, "kinetic_energy_and_motion": "N 78%, Al 22%; stretches Al–N"}, {"frequency_cm-1": 709, "symmetry": "B1", "area_percent_of_strongest": 6, "kinetic_energy_and_motion": "N 88%; stretches Al–N and Ga–N"}, {"frequency_cm-1": 725, "symmetry": "B2", "area_percent_of_strongest": 1, "kinetic_energy_and_motion": "N 84%, Al 16%; stretches Al–N"}], "optical_modes_by_where_symmetry_allows_them": {"Raman": "A1 + 3B1", "Raman and infrared": "3B2 + 6E", "neither Raman nor infrared": "2A2"}, "mean_electronic_permittivity": 4.8}, "measured": ["Measured on Al0.5Ga0.5N (alloy, P63mc): electronic permittivity 4.4 (film, in the basal plane, infrared ellipsometry)."], "ground_state": {"method": "r²SCAN", "program": "dft", "energy_above_hull_meV_per_atom": 14, "magnetic_order": "none"}, "notes_on_the_results": {"notes": ["The line at 589 cm⁻¹ is 92% as strong as the strongest, so a small error could make them change places.", "In the vibration at 653 cm⁻¹, with the largest move of an atom taken as 0.1 Å, the first-order changes of length include +0.06 Å for Al–N (1.89 Å long) and −0.06 Å for Ga–N (1.95 Å long).", "Polar modes are given at their transverse frequencies, with only the Raman area that is scattered within about 15 cm⁻¹ of those. Their longitudinal and oblique waves scatter at other frequencies, up to 844 cm⁻¹, and are left out of the lines, the total and the shares.", "A separate calculation of its harmonic spectrum, by frozen waves, found no imaginary mode at its own wavevectors.", "The remaining notes are on the crystal's structure and ground state.", "Another structure of this formula, one from the Materials Project in space group P3m1, lies 6 meV per atom below the crystal."]}, "run_times": {"this_property": ["r²SCAN DFPT Γ-point phonons, permittivity and Born charges with their ground state (8 atoms, 5×5×5 k-mesh, further k-points of its own for the field's response): 22 s on 4 vCPUs (AMD EPYC).", "r²SCAN DFPT Raman tensors and χ⁽²⁾ with their ground state (8 atoms, 4×4×4 k-mesh, 6×6×6 k-mesh for the density and further k-points of its own for the field's response): 22 s on 16 vCPUs (AMD EPYC).", "Together these used 7.3 vCPU-minutes."]}}